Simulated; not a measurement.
{"formula": "Mg2VO3", "space_group": "P-3m1", "property": "infrared spectrum", "method": {"name": "PBEsol+U (U = 2.4 eV on V), from the harmonic vibrations at Γ and the Born charges", "program": "dft", "known_error": "In our tests of r²SCAN on 200 measured infrared and Raman lines of 41 crystals, half of the frequencies were within 1.6% and nine in ten within 7%, soft ones worst, but no intensity was compared with a measurement; none of those tests was in PBEsol+U."}, "notes": ["By symmetry, the optical modes are 2A1g + 2Eg, seen in Raman spectra alone; and 3A2u + 3Eu, seen in infrared spectra alone.", "The magnetic order has less symmetry than the atoms, and the modes are averaged over its domains, so any splitting that it causes is left out.", "The lines are at their harmonic, transverse frequencies. Stability away from Γ wasn't calculated. Intensities are areas, averaged over directions and for a mole of the formula as it's written. A relative one has the largest as 100, and is null where symmetry forbids the line. Brackets give the direction of the field that is absorbed. Only the main shares of the kinetic energy are given. A line with no motion named may still stretch bonds.", "The remaining notes are on the crystal's structure and ground state.", "In our tests on oxides, the gap in r²SCAN with a U missed measured ones by 0.5 eV on average, and was about as often too wide as too narrow.", "r²SCAN+U can choose the wrong magnetic order, or give one to a crystal that really has none."], "caution": "The crystal's structure or ground state is in some doubt; see the notes after the results.", "structure": {"cell": {"a": 2.983, "c": 7.427}, "sites": [["Mg", "2d", "1/3", "2/3", 0.3367], ["V", "1a", 0, 0, 0], ["O", "1b", 0, 0, 0.5], ["O", "2d", "1/3", "2/3", 0.8229]], "relaxed_in": "r²SCAN+U (U = 1 eV on V)", "starting_structure": "a calculated one from the Open Quantum Materials Database"}, "values": {"infrared_active_lines": 6, "strongest_line_cm-1": 436, "its_intensity_km_per_mol": 1582, "total_intensity_km_per_mol": 3432, "highest_polar_longitudinal_frequency_cm-1": 678, "lines": [{"frequency_cm-1": 208, "symmetry": "Eu (⊥ c)", "relative_intensity": 0, "raman_active": false, "kinetic_energy": "V 45%, Mg 34%, O 21%"}, {"frequency_cm-1": 234, "symmetry": "Eg", "relative_intensity": null, "raman_active": true, "kinetic_energy": "Mg 85%"}, {"frequency_cm-1": 334, "symmetry": "A2u (∥ c)", "relative_intensity": 0, "raman_active": false, "kinetic_energy": "V 48%, Mg 33%, O 19%"}, {"frequency_cm-1": 374, "symmetry": "Eu (⊥ c)", "relative_intensity": 39, "raman_active": false, "kinetic_energy": "O 74%, Mg 25%", "motion": "stretches Mg–O"}, {"frequency_cm-1": 399, "symmetry": "A1g", "relative_intensity": null, "raman_active": true, "kinetic_energy": "Mg 59%, O 41%"}, {"frequency_cm-1": 411, "symmetry": "Eg", "relative_intensity": null, "raman_active": true, "kinetic_energy": "O 85%", "motion": "stretches Mg–O and V–O"}, {"frequency_cm-1": 414, "symmetry": "A2u (∥ c)", "relative_intensity": 77, "raman_active": false, "kinetic_energy": "O 65%, Mg 28%", "motion": "stretches Mg–O"}, {"frequency_cm-1": 436, "symmetry": "Eu (⊥ c)", "relative_intensity": 100, "raman_active": false, "kinetic_energy": "O 73%, V 18%", "motion": "stretches V–O and Mg–O"}, {"frequency_cm-1": 589, "symmetry": "A2u (∥ c)", "relative_intensity": 0, "raman_active": false, "kinetic_energy": "O 83%"}, {"frequency_cm-1": 630, "symmetry": "A1g", "relative_intensity": null, "raman_active": true, "kinetic_energy": "O 59%, Mg 41%", "motion": "stretches Mg–O"}]}, "ground_state": {"method": "r²SCAN+U", "program": "dft", "energy_above_hull_meV_per_atom": 0, "magnetic_order": "antiferromagnetic"}, "notes_on_the_results": {"notes": ["Perturbation theory here doesn't take r²SCAN+U with spin, so the crystal was relaxed again in PBEsol+U, with a U of 2.4 eV on V. These results are for that crystal, and the structure that is given is the one from which it began. The new cell is 0.1% smaller, and its gap on the k-mesh is 1.90 eV.", "The Born charges, as means over directions and each element's atoms, are 2.13 for Mg, 1.71 for V and −1.99 for O.", "The remaining notes are on the crystal's structure and ground state.", "The lowest calculated mixture of competing phases rests on the fitted energy of V, with which that metal's compounds are usually off by 0.1 eV for each of its atoms, and seldom by over 0.3. Alloys and other metal-rich compounds of V are left out in r²SCAN+U, and one of them might lower the mixture.", "A non-collinear magnetic order, of which none was calculated, is likely to be lower.", "In its magnetic order, a distortion strains the crystal by up to 0.3% and shifts atoms by up to 0.05 Å, which is averaged out in the structure that is given."]}, "run_times": {"this_property": ["PBEsol+U single point (24 atoms, 48 k-points, spin-polarised): 47 s on 4 vCPUs (Intel Xeon).", "PBEsol+U single point (24 atoms, 160 k-points, spin-polarised): 24 s on 16 vCPUs (Intel Xeon).", "PBEsol+U relaxation (24 atoms, 48 k-points, spin-polarised, 5 steps): 20 s on 16 vCPUs (AMD EPYC).", "PBEsol+U single point with band energies, 3 runs (24 atoms, 160 k-points, spin-polarised): from 15 s (bands at 26 k-points) to 35 s (bands at 94 k-points) on 16 vCPUs, summing to 67 s.", "PBEsol+U DFPT Γ-point phonons, permittivity and Born charges with their ground state (24 atoms, 75 k-points, 144-point k-mesh for the field's response in a reduced basis, spin-polarised): 14 min on 16 vCPUs (AMD EPYC).", "Together these used 4.3 vCPU-hours."]}}